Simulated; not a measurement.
{"formula": "ScPtSn", "space_group": "P-62c", "property": "relaxed structure and formation energy", "method": {"name": "r²SCAN", "program": "our DFT code", "known_error": "On alloys and other crystals with few anions or none in our tests, it missed measured formation enthalpies by 0.05 eV per atom and volumes by 1.5% on average. Its competing phases and elements may have used one too. Put on one zero, their energies agreed within 0.13 meV per atom in nine of ten, but about one magnetic run in fifty ended in another state."}, "notes": ["A learned potential took the relaxation's first steps, and DFT finished it. No distortion of lower symmetry was looked for, except any that an order of spins or orbitals brings, so the crystal may be unstable against one.", "The values with spin–orbit coupling rest on a further run, with no atom moved. All the others leave it out. In our tests on six compounds, our DFT code and VASP differed by 0.01 eV per atom on average in the coupling's effect on the formation energy.", "The hull is built from a list of measured and predicted phases of these elements, in the same method. Most of those were relaxed by a learned potential and then loosely by DFT, which in a few left the potential's cell as it was.", "In our tests the cohesive energies of 22 transition metals missed by 0.4 eV per atom on average, and a compound carries its elements' errors in proportion.", "The states at the Fermi level are averaged over about 0.1 eV.", "A label such as Pt1 counts that element's sites, in the structure's order.", "The formation energy is relative to hcp Sc (ferromagnetic in r²SCAN, unlike the real metal; the moments lower it by about 40 meV per atom), fcc Pt and grey Sn.", "A real form can lie above another if it is made at high pressure or temperature. DFT can also misrank two forms, as r²SCAN puts rutile above anatase, and hcp Co above bcc.", "r²SCAN puts grey tin, the reference for Sn, about 0.1 eV per atom too far below white tin, the metal (against the real difference in Mehl et al., arXiv:2010.07168). So a metal's formation energy can be about 0.1 eV too high for each Sn atom, as our fit to measured intermetallics also finds, with a wide scatter. That changes its energy above the hull only where elemental Sn is a competing phase."], "caution": "Some of these results are doubtful; see the notes after them.", "values": {"formation_energy_eV_per_atom": -1.08, "energy_above_hull_meV_per_atom": 28, "cohesive_energy_eV_per_atom": 5.4, "band_gap_eV": 0.0, "states_at_fermi_level_per_eV_per_atom": 0.43, "unenhanced_sommerfeld_coefficient_mJ_per_K2_per_mol_of_atoms": 1.02, "density_g_per_cm3": 10.21, "volume_Å3_per_atom": 19.45, "magnetic_order": "none", "formation_energy_with_spin_orbit_eV_per_atom": -1.068, "band_gap_with_spin_orbit_eV": 0.0, "states_at_fermi_level_with_spin_orbit_per_eV_per_atom": 0.36, "dimensions_of_bonding": 3, "is_polar": false, "nearest_neighbours_Å": {"Pt–Sn": 2.73, "Sc–Pt": 2.85}, "neighbours": {"Sc": "5 Pt (2 at 2.85, 1 at 2.93 and 2 at 3.03 Å), 6 Sn (2 at 3.07, 2 at 3.12 and 2 at 3.25 Å) and 4 Sc (2 at 3.69 and 2 at 3.76 Å)", "Pt1": "6 Sn at 2.74 Å and 3 Sc at 2.93 Å", "Pt2": "3 Sn at 2.73 Å, 6 Sc (3 at 2.85 and 3 at 3.03 Å) and 1 Pt at 3.12 Å", "Sn": "4 Pt (2 at 2.73 and 2 at 2.74 Å) and 6 Sc (2 at 3.07, 2 at 3.12 and 2 at 3.25 Å)"}, "shortest_distances_of_other_pairs_Å": {"Sn–Sn": 3.51}, "lowest_mixture_of_other_formulas": [{"formula": "Sc3Pt2Sn3", "space_group": "P-62m", "share_of_atoms": 0.444, "formation_energy_eV_per_atom": -0.956, "structure_is_from": "Alexandria"}, {"formula": "ScPt2Sn2", "space_group": "P2_1/m", "share_of_atoms": 0.278, "formation_energy_eV_per_atom": -0.851, "structure_is_from": "Alexandria"}, {"formula": "Sc2Pt2Sn", "space_group": "P4/mbm", "share_of_atoms": 0.278, "formation_energy_eV_per_atom": -1.157, "structure_is_by_analogy": true}], "energy_above_that_mixture_meV_per_atom": -97}, "measured": ["Measured at an unlisted temperature: a = 7.384 Å and c = 7.295 Å (Zeitschrift für Naturforschung B 56, 589, 2001; COD 7222598). The relaxed volume is 1.7% larger. In the measured cell, the relaxed fractional coordinates put every atom within 0.01 Å of its measured place.", "Measured: volume 19.13 Å³/atom (diffraction)."], "structure": {"cell": {"a": 7.414, "c": 7.357}, "sites": [["Sc", "6h", 0.0181, 0.4041, 0.25], ["Pt", "2b", 0, 0, 0.25], ["Pt", "4f", "1/3", "2/3", 0.5377], ["Sn", "6g", 0.7264, 0, 0]], "relaxed_in": "r²SCAN", "before_relaxation": {"source": "a measured one from the Crystallography Open Database", "space_group": "P-62c", "cell": {"a": 7.384, "c": 7.295}, "sites": [["Sc", "6h", 0.0191, 0.4047, 0.25], ["Pt", "2b", 0, 0, 0.25], ["Pt", "4f", "1/3", "2/3", 0.5366], ["Sn", "6g", 0.727, 0, 0]]}}, "notes_on_the_results": {"notes": ["The crystal lies 28 meV per atom above another structure of this formula, one from OQMD in space group F-43m. That structure has a formation energy of −1.107 eV per atom and 21.6 Å³ per atom, and is listed with 3 atoms in its primitive cell. On its own mesh of k-points, that structure's gap is zero in r²SCAN.", "The relaxed crystal is itself among the listed phases, one from the Materials Project, and the Materials Project or the COD lists a sample in its space group.", "No lower state came from starting with parallel spins."]}, "run_times": {"relaxation_and_ground_state": ["Our DFT code, r²SCAN single point, 5 runs (18 atoms): from 11 s (5×5×5 k-mesh, light settings) to 54 s (7×7×7 k-mesh) on 4 vCPUs, summing to 2.5 min.", "Our DFT code, r²SCAN relaxation (18 atoms, 5×5×5 k-mesh, 5 steps): 34 s on 4 vCPUs (AMD EPYC 9R45).", "Our DFT code, r²SCAN relaxation (18 atoms, 7×7×7 k-mesh, 5 steps): 22 s on 16 vCPUs (AMD EPYC).", "Our DFT code, r²SCAN single point with band energies (18 atoms, 162 k-points, bands at 80 k-points): 4.8 min on 4 vCPUs (AMD EPYC 7R43).", "Our DFT code, r²SCAN single point with density of states (18 atoms, 4×4×4 k-mesh, 8×8×8 k-mesh for the density of states): 32 s on 4 vCPUs (Intel Xeon).", "Our DFT code, r²SCAN+SOC single point with density of states (18 atoms, 4×4×4 k-mesh, 8×8×8 k-mesh for the density of states): 1.7 min on 16 vCPUs (Intel Xeon).", "Together these used 66 vCPU-minutes."]}}